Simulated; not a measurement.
{"title": "the dangling bond of (*Ge)₂(*GeH)Ge• taking F from PF₅, on Ge(100)-(2×1), with one H on each dimer atom", "sort": "a dangling bond's halogenation", "process": "chemical etching, by neutral molecules or atoms in a vacuum, with no ions, light or solvent", "equation": "(*Ge)₂(*GeH)Ge• + PF₅(g) → (*Ge)₂(*GeH)GeF + PF₄(g)", "notation": "A star marks an atom that is bound to the rest of the solid, a dot a dangling bond, and (g) one molecule or atom in the gas.", "surface": "Ge(100)-(2×1), with one H on each dimer atom. On the reacting Ge atom, H was taken off, which leaves a dangling bond.", "molecules": ["PF₅, phosphorus pentafluoride"], "series": [{"series": "A dangling bond takes a halogen from a molecule (the surface: Ge(100)-(2×1), with one H on each dimer atom; the site: 1; the atom's end groups: none; the atom's bonds to the solid: 3)", "what_changes": "the etchant", "here": "PF₅"}, {"series": "A dangling bond takes a halogen from a molecule (the etchant: PF₅; the atom's end groups: none; the atom's bonds to the solid: 3)", "what_changes": "the surface and its site", "here": "Ge(100)-(2×1), with one H on each dimer atom; site 1; (*Ge)₂(*GeH)Ge"}], "method": {"slab": "The slab was cut from the bulk crystal, with 7 atomic layers and an H-capped back. The lowest 2 layers and their H are held. For this record DFT relaxed all but the 32 held atoms of the slab's 79 (Ge₅₆H₂₃), in a periodic cell of 11.31 by 11.31 Å at 90° (1.28 nm²) that is 27.5 Å high. The cell's sides and the held atoms' places were set beforehand, with our DFT code, another plane-wave PAW code.", "dft": "Plane-wave PAW DFT in VASP 6.6.1, with a cutoff of 500 eV, a 2×2 mesh of k-points shifted from Γ by 0.5 and 0.5 of a step, Gaussian smearing of 0.01 eV and a dipole correction. Each gas is one molecule in a box, at the same cutoff. The PAW datasets are VASP's F_GW_new, Ge_GW, Ge_d, H_GW and P_h, whose projectors are applied in real space on slabs. Of an element's two, the one with the d shell as valence is for its atoms in the bonds that the search named, those that leave, those bound to N, O or F before the step, and a gas's. Structures were converged on r²SCAN+rVV10's own forces, to 0.045 eV/Å unless a doubt says otherwise, by our optimiser, in which a learned potential only chooses the next point. Each energy is then a single point from a fresh start, with its total moment held at a whole number. Where a closed shell on a slab had orbitals that polarise easily, or a narrow gap, a start with opposed moments was tried too, and a triplet if that won, if the gap was narrow or, in r²SCAN+rVV10, if one atom had filled and empty levels close together. A molecule with a small gap was tried at other total moments. Other methods began from r²SCAN+rVV10's moments, and on a slab kept an open shell's total. The lowest state is given, and that search can miss a lower one. The values in HSE06-D3(BJ), rev-vdW-DF2 and RPBE are such single points on r²SCAN+rVV10's structures, and not those methods' own minima or saddles. RPBE has no dispersion term, so can put a state that dispersion binds, as it does a large adsorbed molecule, far too high. Short launches in RPBE start each run, seed its spins, and print the charges of r²SCAN+rVV10's orbitals, which they then hold still. Their energies and forces, of which VASP can warn, aren't used. HSE06's exact exchange is on VASP's coarser grid (PRECFOCK = Fast), which by an estimate puts about 1% of such cases off by 0.02 to 0.05 eV, or over 10% of a small value.", "search": "Paths were searched with the potential PET-MAD (PET-MAD-S 1.6, learned from r²SCAN without spin), with D3(BJ) added. From 1 choice of reacting atoms it relaxed 112 poses with the bonds half made, tried to climb from 16 of them to saddles, and drove the bonds from 10 other starts, and found 18 paths, repeats included. 5 of the lowest paths were then tried in DFT. The record gives one that runs downhill from the gas if there is one, and otherwise the lowest, preferring those without side reactions. Each saddle has a negative curvature in DFT, and was followed down on both sides. A lower path, or another reaction altogether, may exist. Any barrier between the gas and the path's start wasn't searched for in DFT. Beside those counts, a second search from 40 new starts, with another learned potential, offered DFT two further paths. The lowest product was also sought by a second search, from new starts.", "clusters": "A value “on a cluster” is the slab's in HSE06-D3(BJ), plus the named method's less HSE06-D3(BJ)'s on H13F5Ge9P, which is cut from each structure around the reacting atoms, with H on its 12 cut bonds. A gas is its own cluster. Those runs are PySCF's, all-electron and scalar-relativistic (X2C), with density fitting and no counterpoise correction. The functionals are in x2c-TZVPPall with added diffuse functions, and the VV10 and rVV10 terms are evaluated on densities that were converged without them. Whatever the cluster leaves out, such as most of a molecule's binding by dispersion, stays the hybrid's. As a test of the cut, the change from r²SCAN+rVV10 to HSE06-D3(BJ) in the reaction energy differs by 0.02 eV between cluster and slab, or 2% of that value. In six steps of deposition, ωB97M-V's values on a cluster lay a mean 0.07 eV (6%) from its values on the whole slab in our DFT code, mostly binding more, and 0.19 eV (25%) for one adsorption.", "zero_point_terms": "They are harmonic, from the vibrations of 11 atoms at and around the reacting bonds, with all the others held. DFT's are from central differences of 0.03 Å, which soften the turning of an X–H, so that a free H₂'s or HF's reads up to about 200i cm⁻¹. "}, "known_errors": ["For five abstractions of H from silanes and germane by H or Br atoms in the gas, whose measured activation energies are 0.03 to 0.22 eV, r²SCAN+rVV10 and HSE06-D3(BJ) gave no barrier, and CCSD(T) on r²SCAN+rVV10's paths was 67% too low, so all missed our mark. These checks, and any counts of repeated searches, are from calculations in our DFT code, another code. The quickest 26 of 28 steps that were searched afresh in both codes had the same sort of outcome, though in one a search found only a part of the path. Their r²SCAN+rVV10 barriers and other energies differed by a mean 0.018 eV (under 2%), and by at most 0.05 eV but for two reaction energies (0.13 and 0.28 eV), whose searches probably found different products. The other 2 weren't compared.", "In a random 44 steps with a whole barrier, a harder search from another seed moved that by a mean 0.04 eV (3%), and lowered no highest saddle by over 0.05 eV, but in two it found only a barrier 0.3 or 0.5 eV (5 or 48%) higher. Of eight with a partial or stray path, it lowered one by 1.05 eV (75% of those barriers' mean). Of 11 with no barrier, it gave a saddle in one. ", "Energies are electronic ones, extrapolated to no smearing, with no zero-point, thermal or entropy terms and no spin–orbit coupling. They hold for this slab and coverage, and the slab's size wasn't varied for this case."], "doubts": ["Semilocal DFT spreads an unpaired electron too widely, which usually lowers a radical's barriers, and can remove them.", "Some of these results are doubtful; see the notes after them."], "reacting_bonds": {"mechanism_searched": "The reacting Ge atom takes F from the molecule, whose rest leaves as a radical.", "site_and_mechanism": "directly", "bonds_to_form": ["Ge49–F81"], "bonds_to_break": ["F81–P80"]}, "outcome": "One saddle was found on the path. The step's largest rise is from the path's start to the products apart.", "values": [{"quantity": "barrier, with further reactions", "definition": "The energy of the saddle less that of the path's start. It isn't that of the equation as written, since other bonds have changed too (in the saddle, Ge49–P80 formed).", "eV": {"r²SCAN+rVV10": 0.78, "HSE06-D3(BJ)": 0.83, "rev-vdW-DF2": 0.66, "RPBE": 0.69, "ωB97M-V on a cluster": null}, "agreement": "The slab's 3 methods with dispersion span 0.17 eV, or 22% of r²SCAN+rVV10's value.", "zero_point_term_to_add_eV": {"r²SCAN+rVV10": -0.05}}, {"quantity": "saddle's energy from the gas, with further reactions", "definition": "The energy of the saddle less that of the reactants apart. It's negative where the saddle lies below the gas's level. It isn't that of the equation as written, since other bonds have changed too (in the saddle, Ge49–P80 formed).", "eV": {"r²SCAN+rVV10": 0.32, "HSE06-D3(BJ)": 0.62, "rev-vdW-DF2": -0.12, "RPBE": 0.64, "ωB97M-V on a cluster": null}, "agreement": "The slab's 3 methods with dispersion disagree on the sign, and span 0.74 eV, or 231% of r²SCAN+rVV10's value. RPBE, without dispersion, has the same sign as r²SCAN+rVV10.", "zero_point_term_to_add_eV": {"r²SCAN+rVV10": -0.08}}, {"quantity": "reverse barrier, with further reactions", "definition": "The energy of the saddle less that of the path's end. It isn't that of the equation as written, since other bonds have changed too (in the saddle, Ge49–P80 formed; in the path's end, Ge49–P80 formed, and Ge49–Ge52 parted).", "eV": {"r²SCAN+rVV10": 0.34, "HSE06-D3(BJ)": 0.61, "rev-vdW-DF2": 0.04, "RPBE": 0.18, "ωB97M-V on a cluster": null}, "agreement": "The slab's 3 methods with dispersion span 0.57 eV, or 168% of r²SCAN+rVV10's value.", "zero_point_term_to_add_eV": {"r²SCAN+rVV10": -0.01}}, {"quantity": "largest rise", "definition": "Each method's own largest rise from one state to a later one, between the reactants and the products, among the states that it calculated. In r²SCAN+rVV10 it's from the path's start to the products apart.", "eV": {"r²SCAN+rVV10": 1.19, "HSE06-D3(BJ)": 0.96, "rev-vdW-DF2": 1.36, "RPBE": 0.69, "ωB97M-V on a cluster": null}, "agreement": "The slab's 3 methods with dispersion span 0.40 eV, or 34% of r²SCAN+rVV10's value.", "zero_point_term_to_add_eV": {"r²SCAN+rVV10": -0.06}}, {"quantity": "adsorption energy", "definition": "The energy of the path's start less that of the reactants apart. It's negative where the gas binds, before any of its bonds parts. In that state it already has a chemical bond to the surface (Ge49–P80 at 2.41 Å). Only places near the reacting sites were searched.", "eV": {"r²SCAN+rVV10": -0.46, "HSE06-D3(BJ)": -0.21, "rev-vdW-DF2": -0.77, "RPBE": -0.05, "ωB97M-V on a cluster": null}, "agreement": "The slab's 3 methods with dispersion agree on the sign, and span 0.56 eV, or 122% of r²SCAN+rVV10's value. RPBE, without dispersion, has the same sign as r²SCAN+rVV10.", "zero_point_term_to_add_eV": {"r²SCAN+rVV10": -0.02}}, {"quantity": "reaction energy", "definition": "The energy of the products apart less that of the reactants apart. It's negative where the step releases energy. The surface after was relaxed from this path's end, and may not be in its lowest form.", "eV": {"r²SCAN+rVV10": 0.73, "HSE06-D3(BJ)": 0.76, "rev-vdW-DF2": 0.59, "RPBE": 0.46, "ωB97M-V on a cluster": 0.8}, "agreement": "The slab's 3 methods with dispersion agree on the sign, and span 0.17 eV, or 23% of r²SCAN+rVV10's value. RPBE, without dispersion, has the same sign as r²SCAN+rVV10.", "zero_point_term_to_add_eV": {"r²SCAN+rVV10": -0.08}}, {"quantity": "reaction energy before anything leaves, with further reactions", "definition": "The energy of the path's end less that of the reactants apart. It isn't that of the equation as written, since other bonds have changed too (in the path's end, Ge49–P80 formed, and Ge49–Ge52 parted).", "eV": {"r²SCAN+rVV10": -0.02, "HSE06-D3(BJ)": 0.01, "rev-vdW-DF2": -0.15, "RPBE": 0.46, "ωB97M-V on a cluster": -0.03}, "agreement": "The slab's 3 methods with dispersion lie on both sides of zero, and span 0.16 eV.", "zero_point_term_to_add_eV": {"r²SCAN+rVV10": -0.07}}, {"quantity": "desorption energy of what leaves, with further reactions", "definition": "The energy of the products apart less that of the path's end. It includes the surface's relaxation afterwards, and no barrier to it was searched for. It isn't that of the equation as written, since other bonds have changed too (in the path's end, Ge49–P80 formed, and Ge49–Ge52 parted).", "eV": {"r²SCAN+rVV10": 0.75, "HSE06-D3(BJ)": 0.74, "rev-vdW-DF2": 0.74, "RPBE": 0.0, "ωB97M-V on a cluster": 0.83}, "agreement": "The slab's 3 methods with dispersion agree on the sign, and span 0.01 eV, or 1% of r²SCAN+rVV10's value.", "zero_point_term_to_add_eV": {"r²SCAN+rVV10": -0.01}}], "notes": ["A separate search over sites and conformers found no product of this equation alone that lies more than 0.05 eV below this path's.", "No rate is given, since the barrier or the vibrations that were calculated don't support one.", "ωB97M-V on a cluster gave no energy for the path's start and the saddle. A closed shell or a doublet on the cluster can't stand for the slab's spin.", "HSE06-D3(BJ)'s values, and any that build on them, are less sure for the path's start and the saddle, where r²SCAN+rVV10's gap is under 0.3 eV, since exact exchange on so few k-points can open a false gap."], "states": {"about": "All of these are r²SCAN+rVV10's, unless a key names another method. An atom's number is its place in the cell, and a bonded neighbour is any atom within about 1.3 times the sum of the covalent radii, which at a saddle can be a mere contact. Energies count from the surface before the step, with any arriving gas far away. An imaginary wavenumber is from DFT's curvature along a direction that the optimiser's model gave, so its size is roughly a lower limit. Stiff vibrations are the harmonic ones above 1300 cm⁻¹, of the atoms around the reacting bonds alone. An atom's moment is that within its Voronoi cell. A slab's gap and edges are those of the whole thin slab at its k-points, surface states and underside included, so they aren't the material's own. Those points omit Γ, so they can overstate even the slab's gap, and serve only to compare states. Where a molecule has no bound empty level, its LUMO is a state of its box. The dipole is the whole cell's, and is positive where its positive end is on top. Bader's charges are left out where their basins were doubtful, and on a slab with covalent bonds between like atoms, where their signs can mislead. Hirshfeld's are on another scale, and are usually several times smaller. ", "in_order": [{"state": "the surface before the step", "is": "a minimum", "stiff_vibrations_per_cm": [2075], "bonded_neighbours_Å": {"Ge49": "Ge41 2.46, Ge42 2.46, Ge52 2.52"}, "hirshfeld_charges_e": {"Ge49": 0.01}, "moments_muB": {"cell": 1.0, "Ge49": 0.58}, "gap_eV": {"r²SCAN+rVV10": 0.75, "HSE06-D3(BJ)": 1.09}, "band_edges_from_the_vacuum_eV": {"r²SCAN+rVV10": {"highest_filled": -4.93, "lowest_empty": -4.18}, "HSE06-D3(BJ)": {"highest_filled": -5.11, "lowest_empty": -4.02}}, "dipole_e_Å": -0.04}, {"state": "the arriving gas", "is": "a molecule of PF₅", "lengths_Å": {"F81–P80": 1.54}, "bonded_neighbours_Å": {"P80": "F81 1.54, F84 1.54, F83 1.54, F85 1.58, F82 1.58", "F81": "P80 1.54"}, "hirshfeld_charges_e": {"P80": 0.65, "F81": -0.1}, "homo_lumo_gap_eV": {"r²SCAN+rVV10": 9.72, "HSE06-D3(BJ)": 10.9}}, {"state": "the path's start", "is": "a minimum", "energy_eV": -0.46, "lengths_Å": {"Ge49–F81": 2.83, "F81–P80": 1.66}, "stiff_vibrations_per_cm": [2096], "bonded_neighbours_Å": {"Ge49": "P80 2.41, Ge42 2.46, Ge41 2.46, Ge52 2.51", "P80": "F83 1.58, F84 1.61, F85 1.62, F82 1.65, F81 1.66, Ge49 2.41", "F81": "P80 1.66"}, "hirshfeld_charges_e": {"Ge49": 0.04, "P80": 0.43, "F81": -0.18}, "moments_muB": {"cell": 1.0}, "gap_eV": {"r²SCAN+rVV10": 0.0, "HSE06-D3(BJ)": 0.0}, "dipole_e_Å": -1.01, "other_bonds_since_the_reactants": "Ge49–P80 formed"}, {"state": "the saddle", "is": "a saddle", "energy_eV": 0.32, "lengths_Å": {"Ge49–F81": 2.18, "F81–P80": 2.43}, "angles_deg": {"P80–F81–Ge49": 60}, "stiff_vibrations_per_cm": [2063], "bonded_neighbours_Å": {"Ge49": "F81 2.18, P80 2.31, Ge41 2.43, Ge42 2.43, Ge52 2.64", "P80": "F83 1.56, F84 1.56, F82 1.63, F85 1.64, Ge49 2.31", "F81": "Ge49 2.18"}, "hirshfeld_charges_e": {"Ge49": 0.1, "P80": 0.45, "F81": -0.31}, "moments_muB": {"cell": 1.0}, "gap_eV": {"r²SCAN+rVV10": 0.0, "HSE06-D3(BJ)": 0.0}, "dipole_e_Å": -0.7}, {"state": "the path's end", "is": "a minimum", "energy_eV": -0.02, "lengths_Å": {"Ge49–F81": 1.8, "F81–P80": 3.04}, "stiff_vibrations_per_cm": [2053], "bonded_neighbours_Å": {"Ge49": "F81 1.80, P80 2.37, Ge42 2.44, Ge41 2.44", "P80": "F83 1.55, F84 1.56, F82 1.63, F85 1.64, Ge49 2.37", "F81": "Ge49 1.80"}, "hirshfeld_charges_e": {"Ge49": 0.19, "P80": 0.46, "F81": -0.23}, "moments_muB": {"cell": 1.0, "Ge52": 0.54}, "gap_eV": {"r²SCAN+rVV10": 0.74, "HSE06-D3(BJ)": 1.12}, "dipole_e_Å": -0.37, "other_bonds_since_the_reactants": "Ge49–P80 formed, and Ge49–Ge52 parted"}, {"state": "the surface after the step", "is": "a minimum", "lengths_Å": {"Ge49–F81": 1.77}, "stiff_vibrations_per_cm": [2089], "bonded_neighbours_Å": {"Ge49": "F81 1.77, Ge42 2.45, Ge41 2.45, Ge52 2.51", "F81": "Ge49 1.77"}, "hirshfeld_charges_e": {"Ge49": 0.18, "F81": -0.26}, "gap_eV": {"r²SCAN+rVV10": 1.39, "HSE06-D3(BJ)": 1.75}, "band_edges_from_the_vacuum_eV": {"r²SCAN+rVV10": {"highest_filled": -5.22, "lowest_empty": -3.83}, "HSE06-D3(BJ)": {"highest_filled": -5.42, "lowest_empty": -3.67}}, "dipole_e_Å": -0.24}, {"state": "the leaving gas", "is": "a molecule of PF₄", "bonded_neighbours_Å": {"P80": "F83 1.55, F84 1.55, F82 1.61, F85 1.61"}, "hirshfeld_charges_e": {"P80": 0.54}, "moments_muB": {"molecule": 1.0, "P80": 0.6, "F82": 0.17, "F85": 0.17}, "homo_lumo_gap_eV": {"r²SCAN+rVV10": 2.86, "HSE06-D3(BJ)": 3.7}}]}, "structures": {"about": "Positions in Å of the reacting groups and the atoms that hold them, with the vacuum along +z. The minima and saddles are r²SCAN+rVV10's. The slab is periodic in its plane, so two bonded atoms may be printed a cell apart.", "the path's start": "Ge41 4.36 4.18 14.02; Ge42 7.14 6.95 14.02; Ge49 6.12 5.20 15.41; Ge52 7.90 3.42 15.35; P80 5.12 6.28 17.31; F81 5.21 7.67 16.42; F82 3.66 5.97 16.61; F83 4.43 7.05 18.50; F84 5.06 4.86 18.09; F85 6.61 6.57 17.89", "the saddle": "Ge41 4.29 4.13 14.02; Ge42 7.19 7.02 14.01; Ge49 5.98 5.34 15.28; Ge52 7.84 3.47 15.37; P80 5.37 5.94 17.43; F81 4.45 6.90 15.40; F82 4.16 4.84 17.38; F83 4.39 6.95 18.10; F84 6.06 5.21 18.63; F85 6.52 7.11 17.41", "the path's end": "Ge41 4.26 4.11 14.02; Ge42 7.20 7.07 14.01; Ge49 5.64 5.69 15.28; Ge52 8.26 3.05 15.34; P80 6.12 5.24 17.55; F81 4.40 6.92 15.69; F82 4.59 4.71 17.70; F83 5.87 6.31 18.65; F84 6.63 3.93 18.21; F85 7.67 5.75 17.39"}, "notes_on_the_results": {"doubts": ["By the path's end, Ge49–P80 formed, and Ge49–Ge52 parted too. The equation doesn't show that, and the energies include it.", "In the path's start and the saddle the slab has no gap over its k-points, as where a carrier spreads through it, so its total moment is only the one that was imposed. "]}, "run_times": ["search for the step's paths with the learned potential PET-MAD and D3(BJ) (85 atoms): 1,974 s on 16 vCPUs (AMD EPYC).", "starts for a second search with the learned potential PET-MAD and D3(BJ) (85 atoms): 271 s on 8 vCPUs (AMD EPYC).", "searches for saddles and their ends with a learned potential, and not DFT (85 atoms): 33 s on one shared H100.", "single points on a second search's paths with the learned potential PET-MAD and D3(BJ) (85 atoms): 65 s on 4 vCPUs (Intel Xeon).", "search for the lowest product with the learned potential PET-MAD and D3(BJ) (85 atoms): 159 s on 16 vCPUs (AMD EPYC).", "first guesses at the step's saddles with the learned potential PET-MAD and D3(BJ) (85 atoms): 369 s on 16 vCPUs (AMD EPYC).", "relaxations with a learned potential, and not DFT (80 atoms): 11 s on one shared H100.", "checks of the proposed structures with the learned potential PET-MAD and D3(BJ) (85 atoms): 25 s on 8 vCPUs (AMD EPYC).", "single points of a molecule or a capped cluster in HSE06-D3(BJ), ωB97M-V, r²SCAN+rVV10, in a triple-zeta basis, in PySCF, 2 runs (22 to 23 atoms): 355 to 970 s each on 16 vCPUs (Intel Xeon).", "single points of a molecule or a capped cluster in HSE06-D3(BJ), ωB97M-V, r²SCAN+rVV10, in a triple-zeta basis, in PySCF, 2 runs (5 to 6 atoms): 47 to 62 s each on 8 vCPUs (AMD EPYC).", "single points of a molecule or a capped cluster in HSE06-D3(BJ), ωB97M-V, r²SCAN+rVV10, in a triple-zeta basis, in PySCF (28 atoms): 1,203 s on 32 vCPUs (Intel Xeon)."]}